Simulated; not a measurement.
{"formula": "Fe3Si", "space_group": "Fm-3m", "property": "relaxed structure and ground state", "method": {"name": "vdW-DF-cx", "program": "VASP 6.6.1", "in_general": "The crystal is relaxed with density functional theory in VASP, a plane-wave PAW code, using vdW-DF-cx, a nonlocal van der Waals functional, with spin. DFT starts from a learned potential's guess (PET-MAD or PET-OMat) where that lies near the starting structure, and from the starting structure too where the guess goes far. A few collinear magnetic orders are tried wherever a moment survives, and the relaxation keeps the starting symmetry unless such an order lowers it. All this is at 0 K, for perfectly ordered crystals, without zero-point energy, spin–orbit coupling or a Hubbard U. VASP gives the energies, forces and stresses, and our own optimiser moves the atoms and the cell, with the stress corrected for the finite cutoff.", "caveats": ["This functional's exchange is a GGA's, which makes a magnetic insulator's gap far too narrow, or closes it. In our test rev-vdW-DF2 gave NiCl₂ 1.0 eV, where HSE06 gave 4.2."]}, "notes": ["This functional's exchange is a GGA's, which makes a magnetic insulator's gap far too narrow, or closes it. In our test rev-vdW-DF2 gave NiCl₂ 1.0 eV, where HSE06 gave 4.2."], "values": {"volume_Å3_per_atom": 10.67, "density_g_per_cm3": 7.61, "formation_energy_eV_per_atom": -0.351, "band_gap_eV": 0.0, "magnetic_order": "ferromagnetic", "net_spin_moment_μB_per_formula_unit": 4.91, "largest_atomic_spin_moment_μB": 2.51}, "structure": {"cell": {"a": 5.547}, "sites": [["Fe", "4a", 0, 0, 0], ["Fe", "8c", 0.25, 0.25, 0.25], ["Si", "4b", 0.5, 0.5, 0.5]], "relaxed_in": "vdW-DF-cx", "starting_structure": "a measured one from the Crystallography Open Database", "before_relaxation": {"space_group": "Fm-3m", "cell": {"a": 5.662}, "sites": [["Fe", "4a", 0, 0, 0], ["Fe", "8c", 0.25, 0.25, 0.25], ["Si", "4b", 0.5, 0.5, 0.5]]}}, "measured": ["Measured at an unlisted temperature: a = 5.662 Å (Buschow et al., Journal of Magnetism and Magnetic Materials, 1983; COD 9015475). The relaxed volume is 6.0% smaller."], "notes_on_the_results": {"notes": ["Relaxed Fe₃Si: space group Fm-3m, 4 atoms in the primitive cell, 10.67 Å³ per atom, 7.61 g/cm³", "Neighbours: Fe1 has 8 Fe at 2.40 Å and 6 Si at 2.77 Å. Fe2 has 4 Si at 2.40 Å and 10 Fe (4 at 2.40 and 6 at 2.77 Å). Si has 14 Fe (8 at 2.40 and 6 at 2.77 Å). The shortest Si–Si distance is 3.92 Å.", "Formation energy: −0.351 eV per atom, from ferromagnetic bcc Fe (space group Im-3m) and Si (space group Fd-3m).", "Magnetism: ferromagnetic, with a net moment of 4.91 μB per formula unit (μ₀M = 1.340 T). The moments within atomic spheres, whose radii are about 0.4 of each atom's shortest bond and so grow with it, are Fe1 2.51, Fe2 1.26, Si −0.05 μB.", "This is the lowest state found from 14 collinear starts. On the structure relaxed from parallel spins, rougher runs with fewer k-points give the states these energies in meV per Fe, by the share of pairs that are opposed: parallel, 0; 1/4 of Fe1–Fe2 at 2.40 Å, half of Fe2–Fe2 at 2.77 Å and half of Fe1–Fe1 at 3.92 Å, +51; 1/4 of Fe1–Fe2 at 2.40 Å, 1/3 of Fe2–Fe2 at 2.77 Å and half of Fe1–Fe1 at 3.92 Å, +61. With each relaxed and with the full k-points, the best other state lies 49 meV per Fe higher. The list leaves out further states, from +104 up.", "Band gap (vdW-DF-cx): none, so it is a metal. The density of states at the Fermi level, averaged over about 0.1 eV, is 0.74 per eV per atom. Its spin polarisation is 10%, in favour of the minority spin."]}, "run_times": {"this_calculation": ["VASP, vdW-DF-cx single point, 16 runs: from 17 s to 5.0 min (both of those: 4 atoms, 8×8×8 k-mesh, spin-polarised, light settings) on 16 vCPUs, summing to 29 min.", "VASP, vdW-DF-cx single point (16 atoms, 128 k-points, spin-polarised, light settings): 3.5 min on 32 vCPUs (Intel Xeon).", "The learned potential PET-OMat, finite-difference Hessian to precondition DFT's relaxation, 3 runs: from 7 s (8 atoms) to 10 s (4 atoms) on 4 vCPUs (AMD EPYC), summing to 25 s.", "VASP, vdW-DF-cx relaxation, 4 runs (spin-polarised): from 2.4 min (4 atoms, 432 k-points, 3 steps) to 6.0 min (8 atoms, 256 k-points, 4 steps) on 16 vCPUs, summing to 14 min.", "VASP, vdW-DF-cx single point with band energies (4 atoms, 14×14×14 k-mesh, bands at 108 k-points, spin-polarised): 86 s on 16 vCPUs (AMD EPYC).", "Together these used 14 vCPU-hours."]}}